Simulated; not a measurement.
{"material": "amorphous SiO₂/largely crystalline HfO₂ with an oxide layer of 75% Y and 25% Mg", "family": "dipole layers between amorphous silica and largely crystalline hafnia", "design": {"dopant": "Mg", "codopant": "Y", "share": 75}, "added_cations_1e14_per_cm2": {"Mg": 1.81, "Y": 5.44}, "method": "Learned potentials made this structure. NEP89 quenched the two films, and PET-MAD relaxed them, and then, with every mass set to 25 u, melted the middle of the stack at 5000 K, held it at 3200 K for 4.5 ps, cooled it to 1400 K in 9 ps and then to 100 K, and relaxed it. r²SCAN at 500 eV (PAW, Γ point, dipole correction) then relaxed it for up to 12 steps, towards 0.12 eV/Å. Atoms tagged 0 stayed where the potentials put them, and those tagged 2 moved as one body. The undoped stacks' and crystalline oxides' values were calculated beforehand in the DFT code, with the same PAW files. A threshold shift is the vacuum step of a blank, which is the same stack with a layer of HfO₂, less this stack's.", "check_against_measurements": "This method missed its check: for six elements, differences between mean shifts were 0.32 V off, where 0.25 was allowed and predicting no change gives 0.44. That supports a large change's direction, and not its size. The other quantities are unchecked. Measured with Y alone, in other stacks: −0.14 V for 0.1 nm of its oxide, and −0.22 V for 0.7 nm (Zheng et al., IEEE Transactions on Electron Devices, 2022).", "limits": "There is no silicon channel, gate metal or fixed charge, and the layer was put at the interface by hand. The potentials have no explicit long-range electrostatics. PET-MAD's energies favour large dipoles more than r²SCAN's do, so it probably exaggerates differences between layers. The slab's free faces can set its gap. The melt's height is fixed by an assumed volume for each oxide, which the added thickness mostly repeats.", "note": "This is one small glass. Its step scatters from glass to glass by 0.6 to 1.2 V, depending on the layer, so only the mean of many is a prediction. A state's shares are as the DFT code divides it among the atoms, and another division would give other shares.", "zero_of_the_shifts": "The blank only adds HfO₂ to HfO₂, which should shift nothing, yet its vacuum step lies 0.26 ± 0.05 V from that of the stack with no layer, for an unknown cause. So the zero of these shifts is unsure by about that much, and those from the blank were mostly more negative than the measured ones.", "threshold_shift_of_all_cells_V": {"mean": -0.417, "standard_error": 0.074, "cells": 127, "mean_from_the_stack_with_no_layer": -0.151}, "r2SCAN": {"vacuum_step_hafnia_less_silica_eV": -0.608, "slab_gap_eV": 4.095, "highest_filled_state_shares": {"O": 0.95, "Si": 0.01, "Hf": 0.02, "Mg": 0.01, "Y": 0.01}, "lowest_empty_state_shares": {"O": 0.52, "Si": 0.12, "Hf": 0.01, "Mg": 0.0, "Y": 0.35}, "threshold_shift_V": -1.072, "largest_force_left_eV_per_angstrom": 0.087, "dopants": {"Mg": {"effective_coordination_number": 3.77, "oxygen_bond_angstrom": 1.967, "share_of_its_oxygens_on_Si": 0.78, "share_of_its_oxygens_on_Hf": 0.56}, "Y": {"effective_coordination_number": 5.12, "oxygen_bond_angstrom": 2.27, "share_of_its_oxygens_on_Si": 0.38, "share_of_its_oxygens_on_Hf": 0.69}}, "Si_O_Si_bridges": 41, "oxygens_on_one_Si": 14, "O_O_bonds": 0}, "structure_from_the_learned_potentials": {"cell_angstrom": [10.5, 10.5, 29.0], "elements": "O O Si O O Si O Si Si O O O Si O O O O O O O O O O Si O O O O O Si Si O Si Si O O O O Si O O O O Si Si O Si Si Si O O Si Si O Si O O O Si O O O Si O Si O O Si O O O Si O O Hf O O O Hf O Hf O O O O O O Hf O O Hf O O O O O Hf O Hf O Hf O Hf O Hf Hf O Hf Hf Hf O Hf O O Hf O O Hf O Hf O Hf O O O O O O O O Hf Hf O Hf O O O O Hf O Hf O O O Mg O O Y O Y O O O O Y O O O Y Mg Y Y O", "tags": "1011100100000111101111000110011001011110001000101000001011010010000110101212212112111221121111211222112222122221212121221122122111121112222112121111111111111111111", "positions_angstrom": [[9.096, 7.052, 10.282], [4.267, 9.809, 8.788], [2.664, 0.911, 14.281], [9.655, 5.199, 13.808], [10.494, 1.508, 10.989], [1.011, 0.326, 6.741], [6.202, 9.382, 6.868], [8.813, 1.025, 14.672], [4.406, 6.244, 7.209], [1.91, 1.123, 5.639], [3.037, 5.492, 7.6], [6.726, 3.792, 5.18], [10.164, 8.204, 6.628], [0.944, 6.196, 10.143], [7.512, 0.978, 15.61], [1.846, 9.983, 14.496], [9.09, 3.612, 11.638], [7.624, 4.59, 7.598], [2.512, 8.843, 10.26], [6.468, 7.76, 11.186], [2.167, 1.268, 12.742], [2.444, 1.08, 10.196], [8.337, 10.475, 7.858], [10.288, 6.881, 9.169], [7.386, 8.302, 8.907], [1.924, 3.956, 9.306], [7.237, 4.244, 13.358], [5.408, 3.419, 7.462], [9.9, 5.67, 8.164], [1.572, 1.861, 11.382], [5.995, 8.438, 12.69], [10.489, 1.35, 7.446], [3.357, 1.663, 6.166], [1.722, 4.828, 10.634], [8.288, 2.269, 6.526], [1.458, 3.531, 11.597], [2.905, 5.408, 14.001], [9.097, 2.194, 19.493], [7.89, 8.098, 10.402], [9.252, 4.658, 5.676], [2.946, 2.609, 7.447], [0.332, 9.541, 6.015], [4.369, 8.331, 12.585], [2.288, 4.052, 7.775], [7.985, 3.82, 6.208], [8.599, 2.178, 9.162], [9.048, 2.238, 10.751], [4.647, 9.438, 7.247], [2.706, 10.18, 9.384], [0.233, 6.815, 5.993], [1.908, 10.267, 7.965], [6.268, 4.406, 8.451], [8.918, 1.454, 7.764], [4.84, 5.424, 5.844], [7.86, 10.485, 12.128], [10.433, 8.205, 8.242], [10.066, 0.589, 15.636], [6.371, 3.99, 9.96], [7.622, 9.087, 7.521], [7.794, 1.449, 11.465], [4.16, 0.255, 6.394], [5.475, 5.844, 8.418], [8.828, 3.96, 13.253], [4.175, 7.852, 7.0], [10.364, 5.351, 6.631], [8.543, 8.26, 6.468], [1.026, 4.237, 6.774], [3.798, 4.886, 12.758], [6.791, 7.724, 13.847], [4.233, 2.712, 5.25], [9.25, 2.586, 14.216], [5.255, 3.833, 5.865], [0.432, 9.57, 18.02], [6.687, 0.716, 23.76], [3.986, 2.445, 19.379], [6.69, 4.215, 23.77], [1.436, 0.713, 23.76], [9.446, 8.099, 16.447], [2.732, 9.456, 23.391], [5.464, 5.956, 18.007], [6.471, 5.99, 19.694], [9.458, 2.463, 22.001], [5.291, 9.354, 17.852], [6.966, 2.036, 17.902], [5.184, 4.419, 15.434], [9.129, 7.715, 23.812], [6.736, 5.962, 21.808], [1.43, 5.946, 19.285], [2.612, 8.539, 16.533], [6.732, 9.465, 21.803], [6.264, 5.879, 14.558], [5.372, 7.738, 20.191], [2.486, 3.678, 19.298], [2.687, 7.852, 19.246], [6.736, 2.472, 21.806], [7.817, 5.505, 15.867], [9.462, 8.022, 18.488], [1.484, 5.959, 21.808], [2.734, 2.459, 23.394], [6.688, 7.716, 23.761], [1.689, 9.612, 19.681], [7.641, 4.49, 19.031], [7.984, 9.462, 23.387], [4.204, 9.458, 22.001], [0.07, 0.713, 22.286], [7.985, 2.461, 23.39], [2.736, 5.813, 17.666], [7.984, 5.962, 23.393], [2.733, 5.957, 23.396], [0.069, 7.712, 22.287], [3.878, 7.709, 23.818], [3.997, 7.459, 17.597], [3.882, 4.208, 23.82], [7.75, 7.43, 19.317], [5.318, 7.71, 22.29], [5.707, 0.862, 20.083], [4.207, 5.96, 22.007], [7.277, 2.657, 19.787], [1.436, 7.709, 23.763], [0.073, 4.213, 22.291], [5.191, 5.758, 12.689], [6.401, 9.396, 19.538], [9.129, 0.71, 23.812], [9.456, 9.463, 21.995], [2.796, 0.813, 19.424], [3.877, 0.704, 23.814], [1.487, 2.469, 21.807], [2.216, 2.205, 15.175], [0.229, 4.388, 20.157], [5.39, 3.929, 20.143], [10.008, 6.017, 15.666], [5.323, 4.212, 22.294], [0.253, 7.778, 20.102], [0.73, 2.505, 19.551], [8.183, 9.793, 18.748], [4.209, 2.462, 22.007], [1.482, 9.46, 21.804], [9.132, 4.21, 23.814], [5.318, 0.71, 22.288], [0.722, 4.514, 15.963], [0.714, 9.139, 15.982], [1.44, 4.212, 23.769], [0.326, 0.583, 20.247], [9.457, 5.962, 22.004], [0.427, 2.602, 15.733], [4.703, 7.085, 15.619], [4.227, 3.401, 12.445], [2.996, 4.214, 16.02], [8.49, 9.421, 11.09], [6.5, 4.14, 17.095], [0.409, 2.188, 17.652], [6.377, 10.011, 12.535], [10.471, 6.285, 17.962], [3.035, 5.576, 11.324], [5.421, 0.72, 16.477], [8.821, 0.038, 13.41], [4.433, 2.573, 17.457], [4.192, 0.571, 14.734], [3.026, 7.76, 14.434], [6.04, 3.822, 11.822], [4.096, 7.483, 10.607], [9.054, 0.94, 17.705], [0.848, 7.386, 14.919]]}, "structure_after_r2SCAN": {"cell_angstrom": [10.5, 10.5, 29.0], "elements": "O O Si O O Si O Si Si O O O Si O O O O O O O O O O Si O O O O O Si Si O Si Si O O O O Si O O O O Si Si O Si Si Si O O Si Si O Si O O O Si O O O Si O Si O O Si O O O Si O O Hf O O O Hf O Hf O O O O O O Hf O O Hf O O O O O Hf O Hf O Hf O Hf O Hf Hf O Hf Hf Hf O Hf O O Hf O O Hf O Hf O Hf O O O O O O O O Hf Hf O Hf O O O O Hf O Hf O O O Mg O O Y O Y O O O O Y O O O Y Mg Y Y O", "tags": "1011100100000111101111000110011001011110001000101000001011010010000110101212212112111221121111211222112222122221212121221122122111121112222112121111111111111111111", "positions_angstrom": [[9.1, 7.06, 10.283], [4.267, 9.809, 8.788], [2.657, 0.866, 14.208], [9.642, 5.217, 13.692], [10.485, 1.499, 10.953], [1.011, 0.326, 6.741], [6.202, 9.382, 6.868], [8.808, 1.024, 14.56], [4.406, 6.244, 7.209], [1.91, 1.123, 5.639], [3.037, 5.492, 7.6], [6.726, 3.792, 5.18], [10.164, 8.204, 6.628], [0.933, 6.188, 10.138], [7.488, 0.963, 15.461], [1.831, 9.944, 14.402], [9.105, 3.647, 11.561], [7.624, 4.59, 7.598], [2.515, 8.8, 10.219], [6.477, 7.776, 11.185], [2.152, 1.24, 12.684], [2.444, 1.071, 10.164], [8.337, 10.475, 7.858], [10.288, 6.881, 9.169], [7.386, 8.302, 8.907], [1.904, 3.947, 9.294], [7.222, 4.247, 13.272], [5.408, 3.419, 7.462], [9.9, 5.67, 8.164], [1.561, 1.849, 11.341], [5.981, 8.486, 12.666], [10.489, 1.35, 7.446], [3.357, 1.663, 6.166], [1.696, 4.814, 10.62], [8.288, 2.269, 6.526], [1.435, 3.518, 11.578], [2.876, 5.385, 13.91], [9.003, 2.141, 19.348], [7.89, 8.104, 10.396], [9.252, 4.658, 5.676], [2.946, 2.609, 7.447], [0.332, 9.541, 6.015], [4.362, 8.357, 12.54], [2.288, 4.052, 7.775], [7.985, 3.82, 6.208], [8.599, 2.178, 9.162], [9.054, 2.253, 10.732], [4.647, 9.438, 7.247], [2.707, 10.16, 9.38], [0.233, 6.815, 5.993], [1.908, 10.267, 7.965], [6.268, 4.406, 8.451], [8.918, 1.454, 7.764], [4.84, 5.424, 5.844], [7.854, 10.509, 12.06], [10.433, 8.205, 8.242], [10.051, 0.576, 15.518], [6.375, 3.976, 9.947], [7.622, 9.087, 7.521], [7.785, 1.494, 11.452], [4.16, 0.255, 6.394], [5.475, 5.844, 8.418], [8.81, 3.975, 13.17], [4.175, 7.852, 7.0], [10.364, 5.351, 6.631], [8.543, 8.26, 6.468], [1.026, 4.237, 6.774], [3.787, 4.863, 12.69], [6.756, 7.771, 13.833], [4.233, 2.712, 5.25], [9.226, 2.588, 14.108], [5.255, 3.833, 5.865], [0.34, 9.518, 17.874], [6.57, 0.643, 23.584], [3.898, 2.381, 19.218], [6.573, 4.142, 23.594], [1.319, 0.641, 23.585], [9.376, 8.067, 16.292], [2.614, 9.383, 23.216], [5.39, 5.863, 17.834], [6.381, 5.905, 19.522], [9.34, 2.391, 21.825], [5.221, 9.29, 17.708], [6.907, 1.947, 17.741], [5.153, 4.394, 15.283], [9.011, 7.643, 23.637], [6.618, 5.889, 21.632], [1.326, 5.892, 19.144], [2.548, 8.48, 16.438], [6.615, 9.393, 21.627], [6.22, 5.891, 14.481], [5.256, 7.653, 19.996], [2.403, 3.613, 19.142], [2.588, 7.801, 19.125], [6.619, 2.399, 21.63], [7.78, 5.471, 15.749], [9.361, 7.97, 18.33], [1.367, 5.887, 21.632], [2.617, 2.387, 23.218], [6.571, 7.644, 23.586], [1.591, 9.562, 19.53], [7.547, 4.402, 18.882], [7.866, 9.389, 23.211], [4.087, 9.385, 21.825], [-0.047, 0.641, 22.111], [7.867, 2.389, 23.215], [2.671, 5.764, 17.561], [7.867, 5.89, 23.217], [2.615, 5.885, 23.22], [-0.048, 7.64, 22.111], [3.76, 7.637, 23.642], [3.935, 7.404, 17.516], [3.765, 4.135, 23.644], [7.645, 7.363, 19.143], [5.201, 7.637, 22.114], [5.609, 0.787, 19.908], [4.089, 5.887, 21.832], [7.176, 2.564, 19.626], [1.318, 7.637, 23.587], [-0.044, 4.14, 22.115], [5.163, 5.762, 12.594], [6.326, 9.306, 19.391], [9.011, 0.637, 23.636], [9.338, 9.391, 21.819], [2.702, 0.756, 19.278], [3.759, 0.632, 23.638], [1.369, 2.397, 21.631], [2.21, 2.148, 15.109], [0.126, 4.329, 19.985], [5.288, 3.865, 19.976], [9.983, 5.995, 15.567], [5.206, 4.139, 22.119], [0.14, 7.708, 19.934], [0.648, 2.449, 19.409], [8.102, 9.727, 18.606], [4.091, 2.39, 21.831], [1.365, 9.388, 21.628], [9.014, 4.138, 23.638], [5.2, 0.637, 22.112], [0.704, 4.482, 15.83], [0.665, 9.097, 15.858], [1.322, 4.14, 23.593], [0.208, 0.513, 20.061], [9.339, 5.89, 21.828], [0.413, 2.573, 15.624], [4.647, 7.045, 15.519], [4.206, 3.378, 12.38], [2.972, 4.189, 15.924], [8.477, 9.471, 10.998], [6.47, 4.048, 16.926], [0.336, 2.148, 17.518], [6.37, 10.051, 12.477], [10.387, 6.234, 17.792], [3.031, 5.547, 11.262], [5.406, 0.65, 16.363], [8.851, 0.02, 13.311], [4.381, 2.522, 17.307], [4.186, 0.511, 14.615], [2.979, 7.733, 14.347], [6.02, 3.766, 11.792], [4.112, 7.446, 10.608], [9.007, 0.871, 17.589], [0.814, 7.355, 14.806]]}, "run_times": ["melt and quench of 2 cells with the learned potential PET-MAD, 64 runs (163 atoms): 2,088 to 6,359 s each on 4 vCPUs (AMD EPYC, Intel Xeon).", "r²SCAN relaxation, 127 runs (163 atoms): 118 to 863 s each on 16 vCPUs (AMD EPYC, Intel Xeon).", "HSE06 single point, 4 runs (163 atoms): 732 to 803 s each on 16 vCPUs (AMD EPYC, Intel Xeon)."]}